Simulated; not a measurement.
{"formula": "Sc2Cu4Zn5", "space_group": "Fmmm", "property": "Bader charges", "method": {"name": "r²SCAN, with Bader's analysis of the density", "program": "our DFT code", "known_error": "In our tests on over 100 crystals, our DFT code's and VASP's mean charges of an element differed by 0.01 e in the median, and by about 0.3 e at most, in perchlorates, where our DFT code's match a calculation with all the electrons."}, "notes": ["Sites are numbered by element in the order of the structure's list, and are given only where an element's atoms differ by 0.05 e or more.", "A Bader charge is not an oxidation state: in a salt it's usually smaller, and in an alloy it also counts how the atoms share the space.", "Our own script averages the atoms' charges, and gives any maximum of the density on a bond between two like atoms of a non-metal or metalloid to those atoms.", "Electrons between the atoms, as in an electride, count as an atom's unless the density has a maximum there."], "values": {"mean_charges_e": {"Sc": 1.6, "Cu": -0.56, "Zn": -0.19}, "charges_of_unlike_sites_e": {"Zn1": -0.2, "Zn2": -0.22, "Zn3": -0.16}, "mean_basin_volumes_Å3": {"Sc": 12.2, "Cu": 16.1, "Zn": 15.8}}, "structure": {"cell": {"a": 5.013, "b": 8.299, "c": 16.14}, "sites": [["Sc", "8i", 0, 0, 0.3758], ["Cu", "16m", 0, 0.1589, 0.1294], ["Zn", "4a", 0, 0, 0], ["Zn", "8e", 0.25, 0.25, 0], ["Zn", "8f", 0.25, 0.25, 0.25]], "relaxed_in": "r²SCAN", "starting_structure": "a calculated one from the Alexandria database"}, "ground_state": {"method": "r²SCAN", "program": "our DFT code", "energy_above_hull_meV_per_atom": 66, "magnetic_order": "none"}, "run_times": {"this_property": ["Our DFT code, r²SCAN single point with Bader charges (11 atoms, 600 k-points): 13 s on 16 vCPUs (AMD EPYC)."]}}